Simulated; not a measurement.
{"step": "ScBr3* → ScBr2* + Br*", "covered_by": "Br*, 9 in the cell, or 7.7 a nm²", "face": "Al₃Sc(111)", "about": "Part of a network of reactions for the thermal atomic layer deposition of Al3Sc on itself. The slab was cut from the crystal at rev-vdW-DF2's lattice (a = 4.094 Å), and is 7.3 Å thick, with its lowest 50% of atoms held and Al and Sc outermost. In rev-vdW-DF2 it had the lowest surface energy of 9 endings of 5 low-index faces that aren't polar, each in its smallest cell, at chemical potentials midway between those of the film's equilibria with its two neighbouring solids. In rev-vdW-DF2's tests of this slab with Cl, CO and an adatom, a finer k-mesh than the energies' moved an energy of adsorption by up to 0.03 eV (2.3%), a wider cell (where the site was the same) by 0.04 eV (2.8%), and more held layers by 0.11 eV (7.6%), where the percentages are of those energies' mean size.", "method": "Plane-wave PAW DFT in our DFT code. rev-vdW-DF2 made the structures and vibrations, from starts that learned potentials proposed, and r²SCAN+rVV10, optB88-vdW and RPBE are single points on those structures. optB88-vdW is close kin to rev-vdW-DF2, so their agreement shows little. RPBE has no dispersion, so it binds large fragments too weakly, to the slab and to each other. A star marks what is adsorbed. Energies are electronic, with no zero-point energy unless they say so. PET-MAD ran with D3 dispersion. The layer's copies are spectators, and whatever the equation names is added to them. Every structure has that same count, which stay whole on the slab but are arranged anew, and its energy is taken against the layer alone, as its own search arranged it, which needn't be the lowest way. What is added can squeeze the spectators into the rest of a small cell, which can cost more than on a wide face at this coverage. Only a metal atom that is added, bare or in a complex, may bond to spectators, and not if one of its ligands is their like. Any other bond to one counts as another species, and so as another step. Whether such a layer would form, or last at a process's temperature, isn't tested here. Each reactant and product is at its lowest found, in a cell of its own with the whole layer. But ScBr3* was sought by landing the free molecule, so a lower form may lie behind a barrier. A path may pass through such a form, and the values still count from the given one.", "the_layer_alone_in_rev-vdW-DF2": {"copies_by_their_bonds": {"Br to 1 Al and 1 Sc": 6, "Br to 2 Al and 1 Sc": 3}}, "search": "The learned potential PET-MAD began 36 scans and 80 guesses with the bonds half made, tried tops in 64 further arrangements of the spectators, and refined the lowest.", "known_errors": ["Against 15 barriers of small molecules on Ru, Rh, Ir and NiAl, derived from measurements (three are those of functionals that match molecular beams, one of them RPBE), the mean absolute error was 0.41 eV (46% of the mean size) in rev-vdW-DF2, 0.50 (55%) in r²SCAN+rVV10, 0.35 (39%) in optB88-vdW and 0.16 (18%) in RPBE. On average rev-vdW-DF2 put the 7 from the gas 0.56 eV (77%) too low, the 5 splittings on the surface 0.29 eV (31%) too low and the 3 recombinations 0.28 eV (22%) too high. In rev-vdW-DF2, 29 differences between them of over 0.2 eV (0.87 on average) were 58% off, and 86% had the right sign. So rev-vdW-DF2 missed our pass mark (0.2 eV and 25%, with differences under 50% off and 85% right in sign). RPBE met it. Trends between faces are barely tested. No measured case had a halogen, a precursor or a large ligand, or was on Mo or a silicide.", "In all 26 whole reactions that were checked against tabulated enthalpies (of metal halides, carbonyls and RuO₄), all four methods put the way from the gaseous precursor to the film too far uphill, by a mean 1.6 to 1.9 eV a molecule (47% to 57% of the mean size). Their spread doesn't show this error, and how it's shared among the steps is unknown.", "That check is of clean faces. Among spectators only two values were checked, water's binding among O on Ru and CO's barrier to burning among O on Rh (with 0.44 of a layer, against the measured 0.5), and the mean absolute error was 0.18 eV (20% of the mean size) in rev-vdW-DF2, 0.33 (37%) in r²SCAN+rVV10, 0.18 (21%) in optB88-vdW and 0.27 (30%) in RPBE. These are too few for a pass.", "A lower arrangement may exist. A fragment that is no step's reactant has seldom had such a start.", "Of 161 random states and tops on covered faces, a search twice as long from another seed found one lower by over 0.1 eV for 29 (18%), by 1.12 eV at most, and only a higher one for 25. It found one for 1 of the 2 that had none.", "In 14 random cases with no spin in the narrower cells, VASP's r²SCAN+rVV10 gave the saddles' heights over their two ends within 0.008 eV of this program's on average (1.0% of their mean size), and 0.04 eV at worst."], "outcome": "Its barrier is unknown, which doesn't show that the step is slow. The search with the potential found no path from these reactants to these products. That may mean that the layer leaves it no room or reacts with it, or only that the search failed.", "notes": ["ScBr3* has no energy on this layer, as no calculation of it there had given one."], "run_times": ["a search for a fragment's layers with the learned potential PET-MAD (80 atoms): 1,519 s on 16 vCPUs (AMD EPYC).", "anneals by molecular dynamics, and relaxations with a learned potential, and not DFT (73 atoms): 122 s on one shared H100.", "relaxations with a learned potential, and not DFT (73 atoms): 1 s on one shared H100.", "rev-vdW-DF2 relaxation of a slab in our DFT code, 4 runs (73 atoms): 44 to 77 s each on 16 vCPUs (AMD EPYC).", "rev-vdW-DF2 single point on a slab in our DFT code, with a search for lower electronic states (73 atoms): 172 s on 16 vCPUs (AMD EPYC).", "a search for a fragment's poses with the learned potential PET-MAD (68 atoms): 714 s on 16 vCPUs (AMD EPYC).", "a search for a step's saddles with the learned potential PET-MAD, 2 runs (68 to 77 atoms): 444 to 780 s each on 16 vCPUs (AMD EPYC, Intel Xeon).", "a search for a fragment's poses among spectators with the learned potential PET-MAD (77 atoms): 407 s on 16 vCPUs (AMD EPYC)."]}